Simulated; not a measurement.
{"material": "amorphous Zr₀.₉Sn₀.₁O₂ on 4H-SiC", "family": "amorphous insulators on GaN and silicon carbide", "design": {"channel": "4H-SiC", "host": "Zr", "guest": "Sn", "share": 0.1, "nitrogen": 0}, "what": "one periodic stack of amorphous Zr₀.₉Sn₀.₁O₂ and 4H-SiC(0001), with two interfaces", "formula": "Sn3Zr28C120H24O74Si120", "method": "Quenched from the melt with the learned potential PET-MAD, and partly relaxed in r²SCAN with the channel's inner planes held. The barriers use this stack's line-up, HSE06 edges for the channel, and dielectric-dependent PBE0 edges for the vibrating glass. The channel is two mirrored halves, whose backs are capped with hydrogen and face each other across a gap.", "check_against_measurements": {"summary": "Barriers for holes were compared with 18 photoemission values from three groups, mostly of simple oxides on GaN. A change of insulator within one group's values was 0.63 eV off, against 1.03 eV for predicting no change, but among the metal oxides alone it was hardly better than predicting no change. Barriers for electrons failed the same check (1.6 eV off, no better than no change), and oxynitrides, the interface's own dipole and the other properties are unchecked.", "properties": {"barrier for holes": {"bar": "missed, with an error in a change of 0.63 eV, where 0.5 was allowed and predicting no change gives 1.03", "least_change_taken_as_resolved": "0.65 eV"}}, "failed": {"barrier for electrons": "an error in a change of 1.63 eV, against a bar of 0.50 and 1.60 for predicting no change"}}, "known_limit": "Against 12 measured cases on GaN and SiC, ten of this method's conduction edges were within about 0.8 eV, as often high as low. MgO's was about 3 eV too low, and that of an oxide of Al and Ti 1.5 eV too high. So a change in the barrier for electrons between insulators was no better than predicting none.", "caveats": ["By our own rule, a cell is partly crystallised if its cations' strongest Bragg peak is over half a perfect crystal's. Glassy ones have 0.15 to 0.4 of it, and some lie between.", "The hybrid's gaps of these glasses can miss those of real films by about 2 eV either way. Silica's is 9.9 eV against a measured 8.9 (Afanas'ev and Stesmans, 2000), and MgO's barriers on GaN are 2.3 eV for holes and 0.1 for electrons, against a measured 1.2 and 2.8 (Supardan and colleagues, 2019)."], "quench_ps": 13.8, "partly_crystallised": false, "strongest_bragg_peak_of_the_cations": 0.263, "barriers_ev": {"electrons": 0.934, "holes": 1.081}, "r2scan_gap_at_one_k_point_ev": 0.015, "largest_force_left_ev_angstrom": 1.344, "structure_from_learned_potential": {"lattice_angstrom": [[9.228, 5.328, 0.0], [-9.228, 5.328, 0.0], [0.0, 0.0, 43.912]], "sites_fractional": [["Si", 0.0031, 0.5033, 0.6243], ["Si", 0.1686, 0.8366, 0.6252], ["Si", 0.0038, 0.0025, 0.6236], ["Si", 0.1718, 0.3368, 0.6241], ["Si", 0.3367, 0.6687, 0.624], ["Si", 0.3371, 0.1697, 0.6252], ["Si", 0.5006, 0.4969, 0.6273], ["Si", 0.6704, 0.8387, 0.6259], ["Si", 0.5021, 0.0001, 0.6251], ["Si", 0.6698, 0.3345, 0.6241], ["Si", 0.8389, 0.6703, 0.626], ["Si", 0.8372, 0.1675, 0.624], ["C", 0.1689, 0.6699, 0.6099], ["C", 0.3355, 0.0021, 0.6103], ["C", 0.1715, 0.1702, 0.6095], ["C", 0.3379, 0.5018, 0.6099], ["C", 0.5026, 0.8351, 0.6098], ["C", 0.5027, 0.3343, 0.61], ["C", 0.6682, 0.6673, 0.6123], ["C", 0.8366, 0.0018, 0.6091], ["C", 0.6692, 0.1665, 0.6098], ["C", 0.8364, 0.5028, 0.6098], ["C", 0.0029, 0.8352, 0.6096], ["C", 0.0037, 0.3361, 0.6096], ["Si", 0.1668, 0.6674, 0.5671], ["Si", 0.3336, 0.0004, 0.5674], ["Si", 0.1678, 0.1674, 0.567], ["Si", 0.3345, 0.5002, 0.5673], ["Si", 0.5006, 0.8337, 0.5672], ["Si", 0.5002, 0.3336, 0.5674], ["Si", 0.6666, 0.6665, 0.5683], ["Si", 0.8335, 0.0001, 0.5669], ["Si", 0.6668, 0.1662, 0.5671], ["Si", 0.8338, 0.5007, 0.5672], ["Si", 0.0003, 0.8333, 0.5671], ["Si", 0.0006, 0.3338, 0.567], ["C", 0.1667, 0.5, 0.5525], ["C", 0.3333, 0.8333, 0.5525], ["C", 0.1667, 1.0, 0.5525], ["C", 0.3333, 0.3333, 0.5525], ["C", 0.5, 0.6667, 0.5525], ["C", 0.5, 0.1667, 0.5525], ["C", 0.6667, 0.5, 0.5525], ["C", 0.8333, 0.8333, 0.5525], ["C", 0.6667, 1.0, 0.5525], ["C", 0.8333, 0.3333, 0.5525], ["C", 0.0, 0.6667, 0.5525], ["C", 0.0, 0.1667, 0.5525], ["Si", 0.1667, 0.5, 0.5094], ["Si", 0.3333, 0.8333, 0.5094], ["Si", 0.1667, 1.0, 0.5094], ["Si", 0.3333, 0.3333, 0.5094], ["Si", 0.5, 0.6667, 0.5094], ["Si", 0.5, 0.1667, 0.5094], ["Si", 0.6667, 0.5, 0.5094], ["Si", 0.8333, 0.8333, 0.5094], ["Si", 0.6667, 1.0, 0.5094], ["Si", 0.8333, 0.3333, 0.5094], ["Si", 0.0, 0.6667, 0.5094], ["Si", 0.0, 0.1667, 0.5094], ["C", 0.1667, 0.6667, 0.495], ["C", 0.3333, 0.0, 0.495], ["C", 0.1667, 0.1667, 0.495], ["C", 0.3333, 0.5, 0.495], ["C", 0.5, 0.8333, 0.495], ["C", 0.5, 0.3333, 0.495], ["C", 0.6667, 0.6667, 0.495], ["C", 0.8333, 0.0, 0.495], ["C", 0.6667, 0.1667, 0.495], ["C", 0.8333, 0.5, 0.495], ["C", 0.0, 0.8333, 0.495], ["C", 0.0, 0.3333, 0.495], ["Si", 0.1667, 0.6667, 0.452], ["Si", 0.3333, 0.0, 0.452], ["Si", 0.1667, 0.1667, 0.452], ["Si", 0.3333, 0.5, 0.452], ["Si", 0.5, 0.8333, 0.452], ["Si", 0.5, 0.3333, 0.452], ["Si", 0.6667, 0.6667, 0.452], ["Si", 0.8333, 0.0, 0.452], ["Si", 0.6667, 0.1667, 0.452], ["Si", 0.8333, 0.5, 0.452], ["Si", 0.0, 0.8333, 0.452], ["Si", 0.0, 0.3333, 0.452], ["C", 1.0, 0.5, 0.4378], ["C", 0.1667, 0.8333, 0.4378], ["C", 0.0, 0.0, 0.4378], ["C", 0.1667, 0.3333, 0.4378], ["C", 0.3333, 0.6667, 0.4378], ["C", 0.3333, 0.1667, 0.4378], ["C", 0.5, 0.5, 0.4378], ["C", 0.6667, 0.8333, 0.4378], ["C", 0.5, 1.0, 0.4378], ["C", 0.6667, 0.3333, 0.4378], ["C", 0.8333, 0.6667, 0.4378], ["C", 0.8333, 0.1667, 0.4378], ["Si", 1.0, 0.5, 0.3947], ["Si", 0.1667, 0.8333, 0.3947], ["Si", 0.0, 0.0, 0.3947], ["Si", 0.1667, 0.3333, 0.3947], ["Si", 0.3333, 0.6667, 0.3947], ["Si", 0.3333, 0.1667, 0.3947], ["Si", 0.5, 0.5, 0.3947], ["Si", 0.6667, 0.8333, 0.3947], ["Si", 0.5, 1.0, 0.3947], ["Si", 0.6667, 0.3333, 0.3947], ["Si", 0.8333, 0.6667, 0.3947], ["Si", 0.8333, 0.1667, 0.3947], ["C", 0.1667, 0.6667, 0.3804], ["C", 0.3333, 0.0, 0.3804], ["C", 0.1667, 0.1667, 0.3804], ["C", 0.3333, 0.5, 0.3804], ["C", 0.5, 0.8333, 0.3804], ["C", 0.5, 0.3333, 0.3804], ["C", 0.6667, 0.6667, 0.3804], ["C", 0.8333, 0.0, 0.3804], ["C", 0.6667, 0.1667, 0.3804], ["C", 0.8333, 0.5, 0.3804], ["C", 0.0, 0.8333, 0.3804], ["C", 0.0, 0.3333, 0.3804], ["H", 0.1667, 0.6667, 0.356], ["H", 0.3333, 0.0, 0.356], ["H", 0.1667, 0.1667, 0.356], ["H", 0.3333, 0.5, 0.356], ["H", 0.5, 0.8333, 0.356], ["H", 0.5, 0.3333, 0.356], ["H", 0.6667, 0.6667, 0.356], ["H", 0.8333, 0.0, 0.356], ["H", 0.6667, 0.1667, 0.356], ["H", 0.8333, 0.5, 0.356], ["H", 0.0, 0.8333, 0.356], ["H", 0.0, 0.3333, 0.356], ["Si", 0.9992, 0.5072, 0.9988], ["Si", 0.1671, 0.8418, 0.9993], ["Si", 0.9977, 0.0038, 0.9993], ["Si", 0.1629, 0.3371, 0.9974], ["Si", 0.3355, 0.6736, 0.9977], ["Si", 0.336, 0.1749, 0.0002], ["Si", 0.499, 0.5067, 0.0003], ["Si", 0.6648, 0.8398, 0.0], ["Si", 0.4973, 0.0025, 0.9986], ["Si", 0.666, 0.3387, 0.0009], ["Si", 0.8337, 0.6726, 0.9987], ["Si", 0.8331, 0.1718, 0.999], ["C", 0.1681, 0.673, 0.0134], ["C", 0.3342, 0.0066, 0.0147], ["C", 0.1659, 0.1715, 0.0135], ["C", 0.3299, 0.5034, 0.0134], ["C", 0.499, 0.8377, 0.0147], ["C", 0.5, 0.3397, 0.0156], ["C", 0.6675, 0.6728, 0.0142], ["C", 0.8325, 0.0051, 0.0147], ["C", 0.6654, 0.1698, 0.0139], ["C", 0.8331, 0.5062, 0.0146], ["C", 0.9986, 0.8373, 0.0145], ["C", 0.9994, 0.3391, 0.0139], ["Si", 0.1673, 0.6678, 0.0563], ["Si", 0.3336, 0.001, 0.057], ["Si", 0.1664, 0.1676, 0.0565], ["Si", 0.3321, 0.5004, 0.0564], ["Si", 0.4996, 0.834, 0.0569], ["Si", 0.4999, 0.3343, 0.0575], ["Si", 0.6672, 0.6678, 0.0569], ["Si", 0.8332, 0.0009, 0.057], ["Si", 0.6663, 0.1667, 0.0567], ["Si", 0.8336, 0.5015, 0.057], ["Si", 0.9996, 0.8338, 0.0569], ["Si", 0.0002, 0.3345, 0.0565], ["C", 0.1667, 0.5, 0.0715], ["C", 0.3333, 0.8333, 0.0715], ["C", 0.1667, 1.0, 0.0715], ["C", 0.3333, 0.3333, 0.0715], ["C", 0.5, 0.6667, 0.0715], ["C", 0.5, 0.1667, 0.0715], ["C", 0.6667, 0.5, 0.0715], ["C", 0.8333, 0.8333, 0.0715], ["C", 0.6667, 1.0, 0.0715], ["C", 0.8333, 0.3333, 0.0715], ["C", 0.0, 0.6667, 0.0715], ["C", 0.0, 0.1667, 0.0715], ["Si", 0.1667, 0.5, 0.1147], ["Si", 0.3333, 0.8333, 0.1147], ["Si", 0.1667, 1.0, 0.1147], ["Si", 0.3333, 0.3333, 0.1147], ["Si", 0.5, 0.6667, 0.1147], ["Si", 0.5, 0.1667, 0.1147], ["Si", 0.6667, 0.5, 0.1147], ["Si", 0.8333, 0.8333, 0.1147], ["Si", 0.6667, 1.0, 0.1147], ["Si", 0.8333, 0.3333, 0.1147], ["Si", 0.0, 0.6667, 0.1147], ["Si", 0.0, 0.1667, 0.1147], ["C", 0.1667, 0.6667, 0.129], ["C", 0.3333, 0.0, 0.129], ["C", 0.1667, 0.1667, 0.129], ["C", 0.3333, 0.5, 0.129], ["C", 0.5, 0.8333, 0.129], ["C", 0.5, 0.3333, 0.129], ["C", 0.6667, 0.6667, 0.129], ["C", 0.8333, 0.0, 0.129], ["C", 0.6667, 0.1667, 0.129], ["C", 0.8333, 0.5, 0.129], ["C", 0.0, 0.8333, 0.129], ["C", 0.0, 0.3333, 0.129], ["Si", 0.1667, 0.6667, 0.172], ["Si", 0.3333, 0.0, 0.172], ["Si", 0.1667, 0.1667, 0.172], ["Si", 0.3333, 0.5, 0.172], ["Si", 0.5, 0.8333, 0.172], ["Si", 0.5, 0.3333, 0.172], ["Si", 0.6667, 0.6667, 0.172], ["Si", 0.8333, 0.0, 0.172], ["Si", 0.6667, 0.1667, 0.172], ["Si", 0.8333, 0.5, 0.172], ["Si", 0.0, 0.8333, 0.172], ["Si", 0.0, 0.3333, 0.172], ["C", 1.0, 0.5, 0.1862], ["C", 0.1667, 0.8333, 0.1862], ["C", 0.0, 0.0, 0.1862], ["C", 0.1667, 0.3333, 0.1862], ["C", 0.3333, 0.6667, 0.1862], ["C", 0.3333, 0.1667, 0.1862], ["C", 0.5, 0.5, 0.1862], ["C", 0.6667, 0.8333, 0.1862], ["C", 0.5, 1.0, 0.1862], ["C", 0.6667, 0.3333, 0.1862], ["C", 0.8333, 0.6667, 0.1862], ["C", 0.8333, 0.1667, 0.1862], ["Si", 1.0, 0.5, 0.2294], ["Si", 0.1667, 0.8333, 0.2294], ["Si", 0.0, 0.0, 0.2294], ["Si", 0.1667, 0.3333, 0.2294], ["Si", 0.3333, 0.6667, 0.2294], ["Si", 0.3333, 0.1667, 0.2294], ["Si", 0.5, 0.5, 0.2294], ["Si", 0.6667, 0.8333, 0.2294], ["Si", 0.5, 1.0, 0.2294], ["Si", 0.6667, 0.3333, 0.2294], ["Si", 0.8333, 0.6667, 0.2294], ["Si", 0.8333, 0.1667, 0.2294], ["C", 0.1667, 0.6667, 0.2437], ["C", 0.3333, 0.0, 0.2437], ["C", 0.1667, 0.1667, 0.2437], ["C", 0.3333, 0.5, 0.2437], ["C", 0.5, 0.8333, 0.2437], ["C", 0.5, 0.3333, 0.2437], ["C", 0.6667, 0.6667, 0.2437], ["C", 0.8333, 0.0, 0.2437], ["C", 0.6667, 0.1667, 0.2437], ["C", 0.8333, 0.5, 0.2437], ["C", 0.0, 0.8333, 0.2437], ["C", 0.0, 0.3333, 0.2437], ["H", 0.1667, 0.6667, 0.2681], ["H", 0.3333, 0.0, 0.2681], ["H", 0.1667, 0.1667, 0.2681], ["H", 0.3333, 0.5, 0.2681], ["H", 0.5, 0.8333, 0.2681], ["H", 0.5, 0.3333, 0.2681], ["H", 0.6667, 0.6667, 0.2681], ["H", 0.8333, 0.0, 0.2681], ["H", 0.6667, 0.1667, 0.2681], ["H", 0.8333, 0.5, 0.2681], ["H", 0.0, 0.8333, 0.2681], ["H", 0.0, 0.3333, 0.2681], ["O", 0.0817, 0.8222, 0.8437], ["Zr", 0.9976, 0.3582, 0.8537], ["Zr", 0.5326, 0.3757, 0.9356], ["O", 0.4779, 0.1964, 0.9112], ["Zr", 0.0158, 0.1553, 0.6909], ["Sn", 0.4679, 0.6088, 0.7492], ["O", 0.9839, 0.9997, 0.9629], ["Zr", 0.1918, 0.5216, 0.6916], ["O", 0.1687, 0.8633, 0.9633], ["O", 0.3794, 0.4904, 0.8434], ["O", 0.1789, 0.1733, 0.7165], ["Zr", 0.056, 0.9886, 0.7524], ["O", 0.708, 0.4613, 0.9099], ["O", 0.8954, 0.775, 0.9013], ["O", 0.5561, 0.4831, 0.735], ["O", 0.1744, 0.34, 0.6613], ["O", 0.1888, 0.1144, 0.8413], ["O", 0.6668, 0.1257, 0.7984], ["O", 0.6068, 0.7249, 0.7858], ["O", 0.68, 0.3338, 0.6605], ["Zr", 0.6745, 0.3153, 0.8107], ["O", 0.5017, 0.5076, 0.9638], ["O", 0.074, 0.5878, 0.7733], ["O", 0.3623, 0.4724, 0.7846], ["O", 0.3619, 0.6781, 0.8897], ["O", 0.1673, 0.9069, 0.7216], ["O", 0.4499, 0.1898, 0.7178], ["O", 0.3539, 0.687, 0.9614], ["O", 0.5785, 0.8517, 0.8344], ["Sn", 0.3571, 0.4839, 0.8902], ["O", 0.3131, 0.4698, 0.7181], ["O", 0.8525, 0.5062, 0.7147], ["Sn", 0.0159, 0.3604, 0.7757], ["O", 0.6438, 0.8062, 0.9056], ["O", 0.8384, 0.683, 0.9613], ["O", 0.0059, 0.5042, 0.6616], ["O", 0.9041, 0.3956, 0.8122], ["O", 0.4507, 0.2421, 0.8121], ["Zr", 0.0271, 0.9509, 0.8683], ["Zr", 0.5699, 0.1051, 0.7533], ["Zr", 0.6806, 0.2504, 0.8926], ["O", 0.1705, 0.8444, 0.6625], ["O", 0.6791, 0.3424, 0.8547], ["O", 0.351, 0.8912, 0.9093], ["O", 0.6929, 0.1517, 0.7128], ["O", 0.0928, 0.698, 0.9054], ["O", 0.1459, 0.33, 0.9605], ["O", 0.3827, 0.9851, 0.7772], ["O", 0.8405, 0.1764, 0.9625], ["O", 0.4304, 0.9221, 0.7218], ["Zr", 0.997, 0.7159, 0.698], ["O", 0.1105, 0.8423, 0.7843], ["O", 0.862, 0.6803, 0.6624], ["Zr", 0.0087, 0.6346, 0.813], ["O", 0.6809, 0.3279, 0.7615], ["O", 0.2556, 0.7003, 0.8243], ["Zr", 0.8296, 0.8608, 0.932], ["O", 0.2058, 0.1361, 0.7798], ["Zr", 0.9185, 0.585, 0.9261], ["Zr", 0.8199, 0.3292, 0.6907], ["O", 0.8038, 0.1823, 0.8614], ["Zr", 0.4147, 0.6609, 0.8149], ["O", 0.3638, 0.964, 0.8505], ["Zr", 0.7209, 0.9434, 0.7943], ["Zr", 0.2868, 0.2976, 0.8125], ["O", 0.8719, 0.0019, 0.7167], ["O", 0.3635, 0.7058, 0.7688], ["Zr", 0.3938, 0.3345, 0.7012], ["O", 0.1025, 0.3232, 0.8192], ["O", 0.8478, 0.1752, 0.661], ["Zr", 0.3487, 0.007, 0.6921], ["O", 0.7961, 0.5595, 0.7975], ["O", 0.9927, 0.5182, 0.9626], ["O", 0.6621, 0.8436, 0.9631], ["O", 0.1284, 0.3563, 0.8893], ["O", 0.0073, 0.3377, 0.7072], ["O", 0.8659, 0.9593, 0.8458], ["O", 0.5603, 0.7383, 0.7154], ["Zr", 0.2417, 0.7904, 0.7548], ["O", 0.0361, 0.5605, 0.8557], ["Zr", 0.2382, 0.7631, 0.8708], ["Zr", 0.7543, 0.5426, 0.7512], ["O", 0.4853, 0.4692, 0.6638], ["Zr", 0.2771, 0.0056, 0.8161], ["Zr", 0.7111, 0.9626, 0.8715], ["O", 0.662, 0.3471, 0.9645], ["Zr", 0.6567, 0.935, 0.7038], ["O", 0.8925, 0.363, 0.9098], ["O", 0.352, 0.1895, 0.9633], ["O", 0.9098, 0.9809, 0.7805], ["O", 0.3276, 0.6592, 0.6604], ["O", 0.3404, 0.17, 0.6626], ["O", 0.8999, 0.7506, 0.7353], ["Zr", 0.9864, 0.2494, 0.928], ["O", 0.0115, 0.0134, 0.6598], ["O", 0.4852, 0.9912, 0.9621], ["O", 0.1526, 0.6617, 0.7141], ["O", 0.6759, 0.8627, 0.6617], ["Zr", 0.2926, 0.0154, 0.9309], ["O", 0.6271, 0.0401, 0.9044], ["O", 0.6564, 0.9708, 0.754], ["Zr", 0.4876, 0.8373, 0.9292], ["O", 0.9067, 0.0512, 0.906], ["O", 0.4949, 0.9963, 0.662], ["O", 0.1616, 0.0346, 0.904]]}, "structure_after_r2scan": {"lattice_angstrom": [[9.228, 5.328, 0.0], [-9.228, 5.328, 0.0], [0.0, 0.0, 43.912]], "sites_fractional": [["Si", 0.9987, 0.4983, 0.6243], ["Si", 0.1638, 0.8312, 0.6246], ["Si", 0.0005, 0.9989, 0.623], ["Si", 0.1673, 0.3322, 0.6236], ["Si", 0.3332, 0.6644, 0.624], ["Si", 0.3331, 0.1652, 0.6245], ["Si", 0.4968, 0.4926, 0.6272], ["Si", 0.6681, 0.8352, 0.625], ["Si", 0.4988, 0.9957, 0.625], ["Si", 0.6666, 0.331, 0.6242], ["Si", 0.8353, 0.6669, 0.6258], ["Si", 0.8341, 0.1652, 0.6234], ["C", 0.1649, 0.665, 0.6101], ["C", 0.3319, 0.9974, 0.6104], ["C", 0.168, 0.1664, 0.6094], ["C", 0.3341, 0.4977, 0.6101], ["C", 0.4989, 0.8306, 0.6098], ["C", 0.4995, 0.3302, 0.6102], ["C", 0.6645, 0.6631, 0.6123], ["C", 0.8333, 0.999, 0.609], ["C", 0.6652, 0.1627, 0.61], ["C", 0.8326, 0.4989, 0.6101], ["C", 0.9989, 0.8312, 0.6095], ["C", 0.0001, 0.3328, 0.6095], ["Si", 0.1664, 0.6667, 0.5671], ["Si", 0.3334, 0.9998, 0.5673], ["Si", 0.1676, 0.1672, 0.5668], ["Si", 0.3343, 0.4999, 0.5672], ["Si", 0.5002, 0.8332, 0.5671], ["Si", 0.5002, 0.3333, 0.5673], ["Si", 0.6662, 0.6659, 0.5681], ["Si", 0.8335, 0.0001, 0.5667], ["Si", 0.6664, 0.1659, 0.5671], ["Si", 0.8337, 0.5004, 0.5672], ["Si", 1.0, 0.833, 0.5669], ["Si", 0.0004, 0.3337, 0.5668], ["C", 0.1667, 0.5, 0.5525], ["C", 0.3333, 0.8333, 0.5525], ["C", 0.1667, 1.0, 0.5525], ["C", 0.3333, 0.3333, 0.5525], ["C", 0.5, 0.6667, 0.5525], ["C", 0.5, 0.1667, 0.5525], ["C", 0.6667, 0.5, 0.5525], ["C", 0.8333, 0.8333, 0.5525], ["C", 0.6667, 1.0, 0.5525], ["C", 0.8333, 0.3333, 0.5525], ["C", 0.0, 0.6667, 0.5525], ["C", 0.0, 0.1667, 0.5525], ["Si", 0.1667, 0.5, 0.5094], ["Si", 0.3333, 0.8333, 0.5094], ["Si", 0.1667, 1.0, 0.5094], ["Si", 0.3333, 0.3333, 0.5094], ["Si", 0.5, 0.6667, 0.5094], ["Si", 0.5, 0.1667, 0.5094], ["Si", 0.6667, 0.5, 0.5094], ["Si", 0.8333, 0.8333, 0.5094], ["Si", 0.6667, 1.0, 0.5094], ["Si", 0.8333, 0.3333, 0.5094], ["Si", 0.0, 0.6667, 0.5094], ["Si", 0.0, 0.1667, 0.5094], ["C", 0.1667, 0.6667, 0.495], ["C", 0.3333, 0.0, 0.495], ["C", 0.1667, 0.1667, 0.495], ["C", 0.3333, 0.5, 0.495], ["C", 0.5, 0.8333, 0.495], ["C", 0.5, 0.3333, 0.495], ["C", 0.6667, 0.6667, 0.495], ["C", 0.8333, 0.0, 0.495], ["C", 0.6667, 0.1667, 0.495], ["C", 0.8333, 0.5, 0.495], ["C", 0.0, 0.8333, 0.495], ["C", 0.0, 0.3333, 0.495], ["Si", 0.1667, 0.6667, 0.452], ["Si", 0.3333, 0.0, 0.452], ["Si", 0.1667, 0.1667, 0.452], ["Si", 0.3333, 0.5, 0.452], ["Si", 0.5, 0.8333, 0.452], ["Si", 0.5, 0.3333, 0.452], ["Si", 0.6667, 0.6667, 0.452], ["Si", 0.8333, 0.0, 0.452], ["Si", 0.6667, 0.1667, 0.452], ["Si", 0.8333, 0.5, 0.452], ["Si", 0.0, 0.8333, 0.452], ["Si", 0.0, 0.3333, 0.452], ["C", 1.0, 0.5, 0.4378], ["C", 0.1667, 0.8333, 0.4378], ["C", 0.0, 0.0, 0.4378], ["C", 0.1667, 0.3333, 0.4378], ["C", 0.3333, 0.6667, 0.4378], ["C", 0.3333, 0.1667, 0.4378], ["C", 0.5, 0.5, 0.4378], ["C", 0.6667, 0.8333, 0.4378], ["C", 0.5, 1.0, 0.4378], ["C", 0.6667, 0.3333, 0.4378], ["C", 0.8333, 0.6667, 0.4378], ["C", 0.8333, 0.1667, 0.4378], ["Si", 1.0, 0.5, 0.3947], ["Si", 0.1667, 0.8333, 0.3947], ["Si", 0.0, 0.0, 0.3947], ["Si", 0.1667, 0.3333, 0.3947], ["Si", 0.3333, 0.6667, 0.3947], ["Si", 0.3333, 0.1667, 0.3947], ["Si", 0.5, 0.5, 0.3947], ["Si", 0.6667, 0.8333, 0.3947], ["Si", 0.5, 1.0, 0.3947], ["Si", 0.6667, 0.3333, 0.3947], ["Si", 0.8333, 0.6667, 0.3947], ["Si", 0.8333, 0.1667, 0.3947], ["C", 0.1667, 0.6667, 0.3804], ["C", 0.3333, 0.0, 0.3804], ["C", 0.1667, 0.1667, 0.3804], ["C", 0.3333, 0.5, 0.3804], ["C", 0.5, 0.8333, 0.3804], ["C", 0.5, 0.3333, 0.3804], ["C", 0.6667, 0.6667, 0.3804], ["C", 0.8333, 0.0, 0.3804], ["C", 0.6667, 0.1667, 0.3804], ["C", 0.8333, 0.5, 0.3804], ["C", 0.0, 0.8333, 0.3804], ["C", 0.0, 0.3333, 0.3804], ["H", 0.1667, 0.6667, 0.356], ["H", 0.3333, 0.0, 0.356], ["H", 0.1667, 0.1667, 0.356], ["H", 0.3333, 0.5, 0.356], ["H", 0.5, 0.8333, 0.356], ["H", 0.5, 0.3333, 0.356], ["H", 0.6667, 0.6667, 0.356], ["H", 0.8333, 0.0, 0.356], ["H", 0.6667, 0.1667, 0.356], ["H", 0.8333, 0.5, 0.356], ["H", 0.0, 0.8333, 0.356], ["H", 0.0, 0.3333, 0.356], ["Si", 0.9983, 0.5019, 0.999], ["Si", 0.1654, 0.8359, 0.999], ["Si", 0.9975, 0.0017, 0.9988], ["Si", 0.1647, 0.3336, 0.9974], ["Si", 0.3347, 0.6682, 0.9978], ["Si", 0.3362, 0.1695, 0.9996], ["Si", 0.5002, 0.5009, 0.9993], ["Si", 0.6646, 0.8357, 0.0004], ["Si", 0.4969, 0.9971, 0.9982], ["Si", 0.6667, 0.3341, 0.0015], ["Si", 0.8326, 0.6682, 0.9998], ["Si", 0.8336, 0.1684, 0.9987], ["C", 0.1662, 0.6673, 0.0132], ["C", 0.3323, 0.0004, 0.014], ["C", 0.1658, 0.1666, 0.013], ["C", 0.3306, 0.4985, 0.0129], ["C", 0.4975, 0.8326, 0.0144], ["C", 0.4985, 0.3339, 0.0152], ["C", 0.6652, 0.6675, 0.0141], ["C", 0.8315, 0.0008, 0.0145], ["C", 0.6642, 0.1637, 0.0136], ["C", 0.8322, 0.5017, 0.0148], ["C", 0.9977, 0.8342, 0.0141], ["C", 0.9989, 0.3343, 0.0136], ["Si", 0.1674, 0.6673, 0.0564], ["Si", 0.3339, 0.0006, 0.0568], ["Si", 0.1669, 0.1671, 0.0564], ["Si", 0.3329, 0.5, 0.0563], ["Si", 0.4998, 0.8337, 0.057], ["Si", 0.5, 0.3339, 0.0574], ["Si", 0.6668, 0.667, 0.057], ["Si", 0.8336, 0.0007, 0.057], ["Si", 0.6665, 0.1658, 0.0567], ["Si", 0.8339, 0.5011, 0.0573], ["Si", 0.0001, 0.8341, 0.0569], ["Si", 0.0005, 0.334, 0.0565], ["C", 0.1667, 0.5, 0.0715], ["C", 0.3333, 0.8333, 0.0715], ["C", 0.1667, 1.0, 0.0715], ["C", 0.3333, 0.3333, 0.0715], ["C", 0.5, 0.6667, 0.0715], ["C", 0.5, 0.1667, 0.0715], ["C", 0.6667, 0.5, 0.0715], ["C", 0.8333, 0.8333, 0.0715], ["C", 0.6667, 1.0, 0.0715], ["C", 0.8333, 0.3333, 0.0715], ["C", 0.0, 0.6667, 0.0715], ["C", 0.0, 0.1667, 0.0715], ["Si", 0.1667, 0.5, 0.1147], ["Si", 0.3333, 0.8333, 0.1147], ["Si", 0.1667, 1.0, 0.1147], ["Si", 0.3333, 0.3333, 0.1147], ["Si", 0.5, 0.6667, 0.1147], ["Si", 0.5, 0.1667, 0.1147], ["Si", 0.6667, 0.5, 0.1147], ["Si", 0.8333, 0.8333, 0.1147], ["Si", 0.6667, 1.0, 0.1147], ["Si", 0.8333, 0.3333, 0.1147], ["Si", 0.0, 0.6667, 0.1147], ["Si", 0.0, 0.1667, 0.1147], ["C", 0.1667, 0.6667, 0.129], ["C", 0.3333, 0.0, 0.129], ["C", 0.1667, 0.1667, 0.129], ["C", 0.3333, 0.5, 0.129], ["C", 0.5, 0.8333, 0.129], ["C", 0.5, 0.3333, 0.129], ["C", 0.6667, 0.6667, 0.129], ["C", 0.8333, 0.0, 0.129], ["C", 0.6667, 0.1667, 0.129], ["C", 0.8333, 0.5, 0.129], ["C", 0.0, 0.8333, 0.129], ["C", 0.0, 0.3333, 0.129], ["Si", 0.1667, 0.6667, 0.172], ["Si", 0.3333, 0.0, 0.172], ["Si", 0.1667, 0.1667, 0.172], ["Si", 0.3333, 0.5, 0.172], ["Si", 0.5, 0.8333, 0.172], ["Si", 0.5, 0.3333, 0.172], ["Si", 0.6667, 0.6667, 0.172], ["Si", 0.8333, 0.0, 0.172], ["Si", 0.6667, 0.1667, 0.172], ["Si", 0.8333, 0.5, 0.172], ["Si", 0.0, 0.8333, 0.172], ["Si", 0.0, 0.3333, 0.172], ["C", 1.0, 0.5, 0.1862], ["C", 0.1667, 0.8333, 0.1862], ["C", 0.0, 0.0, 0.1862], ["C", 0.1667, 0.3333, 0.1862], ["C", 0.3333, 0.6667, 0.1862], ["C", 0.3333, 0.1667, 0.1862], ["C", 0.5, 0.5, 0.1862], ["C", 0.6667, 0.8333, 0.1862], ["C", 0.5, 1.0, 0.1862], ["C", 0.6667, 0.3333, 0.1862], ["C", 0.8333, 0.6667, 0.1862], ["C", 0.8333, 0.1667, 0.1862], ["Si", 1.0, 0.5, 0.2294], ["Si", 0.1667, 0.8333, 0.2294], ["Si", 0.0, 0.0, 0.2294], ["Si", 0.1667, 0.3333, 0.2294], ["Si", 0.3333, 0.6667, 0.2294], ["Si", 0.3333, 0.1667, 0.2294], ["Si", 0.5, 0.5, 0.2294], ["Si", 0.6667, 0.8333, 0.2294], ["Si", 0.5, 1.0, 0.2294], ["Si", 0.6667, 0.3333, 0.2294], ["Si", 0.8333, 0.6667, 0.2294], ["Si", 0.8333, 0.1667, 0.2294], ["C", 0.1667, 0.6667, 0.2437], ["C", 0.3333, 0.0, 0.2437], ["C", 0.1667, 0.1667, 0.2437], ["C", 0.3333, 0.5, 0.2437], ["C", 0.5, 0.8333, 0.2437], ["C", 0.5, 0.3333, 0.2437], ["C", 0.6667, 0.6667, 0.2437], ["C", 0.8333, 0.0, 0.2437], ["C", 0.6667, 0.1667, 0.2437], ["C", 0.8333, 0.5, 0.2437], ["C", 0.0, 0.8333, 0.2437], ["C", 0.0, 0.3333, 0.2437], ["H", 0.1667, 0.6667, 0.2681], ["H", 0.3333, 0.0, 0.2681], ["H", 0.1667, 0.1667, 0.2681], ["H", 0.3333, 0.5, 0.2681], ["H", 0.5, 0.8333, 0.2681], ["H", 0.5, 0.3333, 0.2681], ["H", 0.6667, 0.6667, 0.2681], ["H", 0.8333, 0.0, 0.2681], ["H", 0.6667, 0.1667, 0.2681], ["H", 0.8333, 0.5, 0.2681], ["H", 0.0, 0.8333, 0.2681], ["H", 0.0, 0.3333, 0.2681], ["O", 0.0773, 0.7831, 0.8454], ["Zr", 0.9831, 0.3174, 0.8577], ["Zr", 0.5356, 0.3557, 0.9356], ["O", 0.4835, 0.1741, 0.9112], ["Zr", 0.9961, 0.1425, 0.6894], ["Sn", 0.4504, 0.5861, 0.7476], ["O", 0.9809, 0.0007, 0.9617], ["Zr", 0.1814, 0.5091, 0.6903], ["O", 0.161, 0.8463, 0.9624], ["O", 0.3804, 0.4482, 0.8386], ["O", 0.1593, 0.1553, 0.7153], ["Zr", 0.0281, 0.9773, 0.7463], ["O", 0.7202, 0.4307, 0.9105], ["O", 0.9008, 0.7519, 0.9041], ["O", 0.5394, 0.4616, 0.735], ["O", 0.1625, 0.3308, 0.6614], ["O", 0.1854, 0.0766, 0.8398], ["O", 0.6544, 0.098, 0.7952], ["O", 0.5925, 0.6794, 0.7829], ["O", 0.6745, 0.3269, 0.6609], ["Zr", 0.6692, 0.285, 0.8097], ["O", 0.506, 0.4932, 0.9625], ["O", 0.0627, 0.54, 0.7699], ["O", 0.2977, 0.4304, 0.7806], ["O", 0.3584, 0.6372, 0.8855], ["O", 0.1515, 0.8921, 0.7212], ["O", 0.4358, 0.173, 0.7171], ["O", 0.3508, 0.6751, 0.9612], ["O", 0.5751, 0.8205, 0.832], ["Sn", 0.3594, 0.4452, 0.887], ["O", 0.2972, 0.4496, 0.7169], ["O", 0.8374, 0.4966, 0.7155], ["Sn", 0.0671, 0.3736, 0.7837], ["O", 0.6394, 0.7736, 0.9061], ["O", 0.8344, 0.6759, 0.9621], ["O", 0.997, 0.4919, 0.6623], ["O", 0.906, 0.358, 0.8103], ["O", 0.4442, 0.2069, 0.8096], ["Zr", 0.0267, 0.916, 0.8704], ["Zr", 0.5548, 0.0907, 0.7508], ["Zr", 0.6801, 0.2175, 0.8925], ["O", 0.1601, 0.8326, 0.6623], ["O", 0.6711, 0.3024, 0.8538], ["O", 0.3463, 0.8601, 0.9079], ["O", 0.6818, 0.1356, 0.7116], ["O", 0.0911, 0.6557, 0.9055], ["O", 0.1513, 0.3216, 0.9604], ["O", 0.3709, 0.9637, 0.7748], ["O", 0.8418, 0.1678, 0.9618], ["O", 0.4143, 0.9036, 0.7196], ["Zr", 0.9847, 0.7028, 0.6979], ["O", 0.1123, 0.7841, 0.7874], ["O", 0.8542, 0.6731, 0.6626], ["Zr", 0.9983, 0.5991, 0.8145], ["O", 0.6663, 0.3105, 0.7608], ["O", 0.2251, 0.62, 0.8248], ["Zr", 0.8219, 0.8386, 0.9335], ["O", 0.1844, 0.0957, 0.7775], ["Zr", 0.9185, 0.5813, 0.928], ["Zr", 0.8093, 0.3196, 0.6915], ["O", 0.7904, 0.1364, 0.8568], ["Zr", 0.4115, 0.6292, 0.8158], ["O", 0.3588, 0.9068, 0.8457], ["Zr", 0.6981, 0.9203, 0.7899], ["Zr", 0.2778, 0.2484, 0.8104], ["O", 0.8615, 0.9854, 0.7158], ["O", 0.3615, 0.6926, 0.7701], ["Zr", 0.3817, 0.3192, 0.6995], ["O", 0.0835, 0.2677, 0.8177], ["O", 0.8446, 0.1746, 0.6609], ["Zr", 0.3318, 0.9925, 0.6905], ["O", 0.7923, 0.528, 0.7986], ["O", 0.985, 0.5043, 0.9626], ["O", 0.6614, 0.8366, 0.9631], ["O", 0.1345, 0.3156, 0.8867], ["O", 0.9961, 0.3256, 0.7112], ["O", 0.861, 0.9074, 0.8481], ["O", 0.5352, 0.7143, 0.7131], ["Zr", 0.2396, 0.7699, 0.753], ["O", 0.0059, 0.5132, 0.8564], ["Zr", 0.2305, 0.7193, 0.8711], ["Zr", 0.7388, 0.528, 0.7525], ["O", 0.4767, 0.4596, 0.6637], ["Zr", 0.2661, 0.9609, 0.8154], ["Zr", 0.7093, 0.9259, 0.8701], ["O", 0.6653, 0.3367, 0.9649], ["Zr", 0.6263, 0.9121, 0.7014], ["O", 0.8978, 0.3059, 0.9044], ["O", 0.354, 0.1767, 0.9622], ["O", 0.896, 0.9892, 0.7782], ["O", 0.3202, 0.6517, 0.6606], ["O", 0.3311, 0.1597, 0.6623], ["O", 0.8882, 0.7393, 0.737], ["Zr", 0.9917, 0.2103, 0.9297], ["O", 0.0049, 0.0068, 0.6594], ["O", 0.4805, 0.9778, 0.9612], ["O", 0.1414, 0.6482, 0.7133], ["O", 0.6747, 0.8582, 0.661], ["Zr", 0.3016, 0.9943, 0.9314], ["O", 0.627, 0.009, 0.9037], ["O", 0.631, 0.9418, 0.7506], ["Zr", 0.4881, 0.8165, 0.9294], ["O", 0.9045, 0.0174, 0.9047], ["O", 0.4882, 0.9862, 0.6622], ["O", 0.1705, 0.0129, 0.9039]]}, "definitions": "The barrier for holes is the channel's valence edge less the insulator's, and that for electrons is the insulator's conduction edge less the channel's. By our own rule, the glass's valence edge passes over one filled level for every 20 anions, which in oxides usually puts it 0.2 to 0.7 eV under the highest, and with nitrogen can put it further. Its conduction edge passes over up to as many empty levels that are spread over fewer than ten atoms.", "run_times": ["r²SCAN and HSE06 on the channel's crystal (8 atoms): 8 s on 16 vCPUs (Intel Xeon).", "melt, quench and vibrations of the glass with PET-MAD, 6 runs (99 atoms): 1,696 to 2,419 s each on 4 vCPUs (AMD EPYC).", "r²SCAN relaxation of the glass in the DFT code, 6 runs (99 atoms): 115 to 508 s each on 16 vCPUs (AMD EPYC, Intel Xeon).", "levels of the glass in the DFT code, once with HSE06 and twice with dielectric-dependent PBE0, 6 runs (99 atoms): 220 to 436 s each on 16 vCPUs (AMD EPYC, Intel Xeon).", "melt and quench of the insulator on the channel with PET-MAD, 10 runs (273 atoms): 1,148 to 1,526 s each on 16 vCPUs (AMD EPYC).", "r²SCAN relaxation of the stack in the DFT code, 10 runs (369 atoms): 301 to 759 s each on 16 vCPUs (Intel Xeon)."]}